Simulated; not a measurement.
{"formula": "SnSO4", "space_group": "P-1", "property": "quasiparticle band gap", "method": {"name": "G₀W₀ from r²SCAN, without phonons or spin–orbit coupling, but for the values that name the coupling", "program": "dft", "known_error": "In our tests on 25 oxides such as SnO₂, CaO and LaAlO₃, G₀W₀ from r²SCAN missed 12 measured band gaps by 0.4 eV on average, either way, and lay 0.3 above 13 edges of absorption."}, "notes": ["For the gap with spin–orbit coupling, each band edge is moved as the coupling moves it in r²SCAN.", "Excitons absorb light below this gap: by some tens of meV in a covalent semiconductor, by up to several tenths of an eV in an oxide, and by 1 to 4 eV where molecular ions or separate groups, such as NO₂⁻ or VO₄³⁻, hold them.", "The DFT code gives the quasiparticle levels, and our own scripts extrapolate them in plane waves and k-points and interpolate them onto a denser mesh of k-points.", "Coordinates of k are in the reciprocal axes of the conventional cell."], "structure": {"cell": {"a": 4.79, "b": 4.966, "c": 7.246, "alpha": 96.71, "beta": 100.67, "gamma": 88.03}, "sites": [["Sn", "2i", 0.2298, 0.6949, 0.6991], ["S", "2i", 0.257, 0.8122, 0.191], ["O", "2i", 0.0346, 0.1766, 0.7708], ["O", "2i", 0.2642, 0.6764, 0.9999], ["O", "2i", 0.359, 0.0962, 0.2096], ["O", "2i", 0.4431, 0.6576, 0.3305]], "relaxed_in": "r²SCAN+rVV10", "starting_structure": "a calculated one from the Materials Project"}, "values": {"band_gap_eV": 5.62, "gap_type": "indirect, but nearly direct", "valence_top_at": "zone-boundary point k = (0, 0.5, −0.5)", "conduction_bottom_at": "near k = (0.01, −0.4, 0.43)", "least_direct_gap_eV": 5.67, "least_direct_gap_at": "near k = (0, −0.43, 0.46)", "numerical_error_eV": 0.07, "quasiparticle_weight_at_valence_top": 0.81, "quasiparticle_weight_at_conduction_bottom": 0.83, "gap_between_the_same_states_in_r²SCAN_eV": 3.81, "gap_between_the_same_states_with_bare_exchange_eV": 10.6, "band_gap_with_spin_orbit_eV": 5.59, "least_direct_gap_with_spin_orbit_eV": 5.64}, "ground_state": {"method": "r²SCAN+rVV10", "program": "dft", "energy_above_hull_meV_per_atom": 72, "band_gap_eV": 3.76, "band_gap_with_spin_orbit_eV": 3.73, "magnetic_order": "none"}, "notes_on_the_results": {"notes": ["G₀W₀ starts from r²SCAN without rVV10, whose gap on this structure is 3.81 eV.", "At their nearest, the two edges' k-points lie 0.14 Å⁻¹ apart.", "On 32 k-points, with the screening and the empty bands cut off at 100 eV, G₀W₀'s gap is an unconverged 5.30 eV. Extrapolating the mesh, from 16 and 32 points, changes that by −0.03 eV. Extrapolating the basis, by runs with harder PAW files and cutoffs of up to 260 eV on a coarser mesh, and by a remainder that is fitted to higher cutoffs in small cells, changes it by +0.36 eV. An edge lies between the mesh's points, where the correction is interpolated. The numerical error is about ±0.07 eV, mostly from the basis.", "The remaining notes are on the crystal's structure and ground state.", "The crystal's relaxation began in space group P-1 with 24 atoms in the primitive cell, and ended within 0.03 Å of a smaller cell in that group.", "Another structure of this formula, a measured one (COD 2106908) in space group Pnma, lies 18 meV per atom below the crystal."]}, "run_times": {"this_property": ["G₀W₀@r²SCAN quasiparticle energies with their ground state, 4 runs (12 atoms): from 9 s (4 k-points, 426 bands, 100 eV screening cutoff) to 25 s (4 k-points, 862 bands, 165 eV screening cutoff) on 4 vCPUs (AMD EPYC), summing to 81 s.", "G₀W₀@r²SCAN quasiparticle energies with their ground state, 2 runs (12 atoms): 14 s (32 k-points, 426 bands, 100 eV screening cutoff) and 25 s (4 k-points, 1,654 bands, 260 eV screening cutoff) on 16 vCPUs (AMD EPYC).", "r²SCAN+rVV10 single point with band energies, 2 runs (12 atoms, 60 k-points): 9 s (bands at 12 k-points) and 9 s (bands at 3 k-points) on 4 vCPUs (AMD EPYC).", "r²SCAN single point (12 atoms, 60 k-points): 22 s on 4 vCPUs (Intel Xeon).", "r²SCAN single point (12 atoms, 240 k-points): 9 s on 16 vCPUs (AMD EPYC).", "r²SCAN single point with band energies (12 atoms, 60 k-points, bands at 226 k-points): 9 s on 16 vCPUs (AMD EPYC).", "r²SCAN single point with band energies, 2 runs (12 atoms, 60 k-points): 10 s (bands at 15 k-points) and 13 s (bands at 38 k-points) on 4 vCPUs (AMD EPYC).", "r²SCAN+SOC single point with band energies (12 atoms, 60 k-points, with a search for the band edges over many further k-points): 13 s on 16 vCPUs (AMD EPYC).", "r²SCAN single point with band energies (12 atoms, 60 k-points, bands at 2 k-points): 11 s on 4 vCPUs (AMD EPYC).", "Together these used 29 vCPU-minutes."]}}